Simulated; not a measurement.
{"formula": "Cr2MoSiO6", "space_group": "P1", "property": "relaxed structure and formation energy", "method": {"name": "r²SCAN+U (U = 1 eV on Cr and 2.7 eV on Mo)", "program": "our DFT code", "known_error": "On oxides and halides with a U in our tests, it missed measured formation enthalpies by 0.03 eV per atom and volumes by 1% on average. Its competing phases and elements may have used one too. Put on one zero, their energies agreed within 0.13 meV per atom in nine of ten, but about one magnetic run in fifty ended in another state."}, "notes": ["A learned potential took the relaxation's first steps, and DFT finished it. No distortion of lower symmetry was looked for, except any that an order of spins or orbitals brings, so the crystal may be unstable against one.", "The hull is built from a list of measured and predicted phases of these elements, in the same method. Most of those were relaxed by a learned potential and then loosely by DFT, which in a few left the potential's cell as it was.", "The energies of the metals with a U, and of O₂, F₂ and Cl₂, each have a shift that is fitted to measured formation enthalpies.", "A label such as Cr1 counts that element's sites, in the structure's order.", "The formation energy is relative to Cr's fitted energy, Mo's fitted energy, diamond Si and O₂'s fitted energy.", "Our list of phases has no other structure of this formula, so none was compared.", "In r²SCAN+U, our DFT code puts Mo₂O₃, of which our lists have no measured sample, 0.2 eV per Mo below a mixture of Mo and MoO₂, with the metal at its fitted energy. VASP, whose U acts on other orbitals, puts it 0.1 eV above. So the energy of a reaction in which trivalent Mo changes its valence is unsure by a few tenths of an eV per Mo, which can bear on the energy above the hull. The U also works against Mo–Mo bonds, and removes the pairs of MoO₂'s measured structure.", "The gap in r²SCAN+U may be too narrow, but a U on Mo or W can also open a gap in a crystal that is really a metal.", "r²SCAN+U can choose the wrong magnetic order, or give one to a crystal that really has none."], "caution": "Some of these results are doubtful; see the notes after them.", "structure": {"cell": {"a": 4.957, "b": 4.966, "c": 5.391, "alpha": 64.11, "beta": 89.34, "gamma": 60.05}, "sites": [["Cr", "1a", 0, 0, 0], ["Cr", "1a", 0.492, 0.0294, 0.4666], ["Mo", "1a", 0.304, 0.4153, 0.8899], ["Si", "1a", 0.8036, 0.4056, 0.405], ["O", "1a", 0.0672, 0.2371, 0.2099], ["O", "1a", 0.1672, 0.2411, 0.6547], ["O", "1a", 0.4711, 0.4822, 0.2122], ["O", "1a", 0.5798, 0.5532, 0.6322], ["O", "1a", 0.7133, 0.853, 0.2055], ["O", "1a", 0.8853, 0.9466, 0.6627]], "relaxed_in": "r²SCAN+U (U = 1 eV on Cr and 2.7 eV on Mo)", "before_relaxation": {"source": "a calculated one from the Alexandria database", "space_group": "P1", "cell": {"a": 5.046, "b": 5.055, "c": 5.48, "alpha": 63.77, "beta": 89.45, "gamma": 60.13}, "sites": [["Cr", "1a", 0, 0, 0], ["Cr", "1a", 0.4925, 0.0262, 0.4657], ["Mo", "1a", 0.3013, 0.4154, 0.8841], ["Si", "1a", 0.8024, 0.4041, 0.4017], ["O", "1a", 0.0654, 0.2405, 0.2067], ["O", "1a", 0.1657, 0.2399, 0.6508], ["O", "1a", 0.4714, 0.4796, 0.2081], ["O", "1a", 0.5825, 0.5464, 0.6301], ["O", "1a", 0.7087, 0.8526, 0.2025], ["O", "1a", 0.885, 0.9475, 0.6583]]}}, "values": {"formation_energy_eV_per_atom": -2.27, "energy_above_hull_meV_per_atom": 175, "band_gap_eV": 0.91, "gap_is_direct": false, "least_direct_gap_eV": 1.05, "density_g_per_cm3": 5.39, "volume_Å3_per_atom": 9.98, "magnetic_order": "ferrimagnetic", "kind_of_order_is_decided_in_this_method": true, "net_moment_μB_per_formula_unit": 4.0, "dimensions_of_bonding": 3, "is_polar": true, "nearest_neighbours_Å": {"Si–O": 1.73, "Cr–O": 1.93, "Mo–O": 2.08}, "neighbours": {"Cr1": "6 O at 2.02 to 2.33 Å, 1 Si at 2.79 Å and 3 Mo (1 at 2.86, 1 at 2.90 and 1 at 2.98 Å) [CrO₆ octahedron, uneven bonds, angles 68 to 102°]", "Cr2": "6 O at 1.93 to 2.02 Å [CrO₆ octahedron, angles 76 to 103°]", "Mo": "6 O at 2.08 to 2.25 Å and 4 Cr at 2.70 to 2.98 Å [MoO₆ octahedron, angles 77 to 96°]", "Si": "6 O at 1.73 to 1.90 Å [SiO₆ octahedron, angles 83 to 97°]", "O1, O2, O3, O5 and O6": "1 Si at 1.73 to 1.90 Å, 2 Cr at 1.98 to 2.21 Å and 1 Mo at 2.09 to 2.25 Å", "O4": "1 Si at 1.79 Å, 2 Cr at 1.93 and 2.33 Å and 1 Mo at 2.08 Å"}, "shortest_distances_of_other_pairs_Å": {"Cr–Cr": 3.53, "Mo–Si": 3.58}, "lowest_mixture_of_other_formulas": [{"formula": "Cr2O3", "space_group": "R-3c", "share_of_atoms": 0.5, "formation_energy_eV_per_atom": -2.375, "structure_is_from": "the Materials Project"}, {"formula": "SiO2", "space_group": "P3_221", "share_of_atoms": 0.3, "formation_energy_eV_per_atom": -3.12, "structure_is_from": "the Materials Project"}, {"formula": "Mo2O3", "space_group": "R-3c", "share_of_atoms": 0.167, "formation_energy_eV_per_atom": -1.926, "structure_is_by_analogy": true}, {"formula": "Mo", "share_of_atoms": 0.033}], "energy_above_that_mixture_meV_per_atom": 175}, "notes_on_the_results": {"notes": ["Through its 6 O, Cr1 shares a face with 1 Si, edges with 3 Mo, and corners with 6 Cr (Cr–O–Cr 120 to 135°) and 3 Si. Through its 6 O, Cr2 shares a face with 1 Mo, edges with 3 Si, and corners with 6 Cr (Cr–O–Cr 120 to 135°) and 3 Mo. Through its 6 O, Mo shares a face with 1 Cr, edges with 3 Cr, and corners with 3 Cr and 6 Si. Through its 6 O, Si shares a face with 1 Cr, edges with 3 Cr, and corners with 3 Cr and 6 Mo.", "The lowest calculated mixture of competing phases rests on the fitted energy of Mo, with which that metal's compounds are usually off by 0.1 eV for each of its atoms, and seldom by over 0.3. Alloys and other metal-rich compounds of Mo are left out in r²SCAN+U, and one of them might lower the mixture.", "Occupations of the d shells' natural orbitals, out of 1 for each spin, with U = 1 eV on Cr and 2.7 eV on Mo: Cr1, majority 0.98 × 2, 0.96, 0.93, 0.25 and minority 0.16, 0.11, 0.06 × 2, 0.05; Cr2, majority 0.98 × 2, 0.97, 0.33, 0.32 and minority 0.24, 0.23, 0.10, 0.08 × 2; Mo, majority 0.98, 0.97, 0.96, 0.29, 0.28 and minority 0.26, 0.25, 0.15, 0.13, 0.11.", "The electrons with a U may settle in several states, and this is the lowest that a search found in this cell.", "The band gap is indirect, from the zone-boundary point k = (0, 0.5, 0.5) to the zone-boundary point k = (0, 0.5, 0). Both edges of the gap belong to the majority spin. The least direct gap within one spin lies at a point near k = (−0.04, 0.34, 0.29). Here k is in the reciprocal axes of the conventional cell."]}, "run_times": {"relaxation_and_ground_state": ["The learned potential PET-OMat, first guess at the structure, which DFT may not use (10 atoms): 11 s on 4 vCPUs (AMD EPYC).", "Our DFT code, r²SCAN+U single point, 4 runs (10 atoms, spin-polarised): from 15 s (60 k-points, light settings) to 29 s (80 k-points) on 4 vCPUs (AMD EPYC), summing to 80 s.", "Our DFT code, r²SCAN+U single point, 38 runs (spin-polarised): from 10 s (20 atoms, 105 k-points, light settings) to 26 s (10 atoms, 384 k-points) on 16 vCPUs (AMD EPYC), summing to 11 min.", "Our DFT code, r²SCAN+U search for the lowest filling of the orbitals, 2 runs (10 atoms, 3×3×3 k-mesh, spin-polarised, light settings): 14 to 37 s each on 4 vCPUs (AMD EPYC).", "Our DFT code, r²SCAN+U relaxation, 6 runs (spin-polarised): from 28 s (20 atoms, 60 k-points, 8 steps) to 49 s (10 atoms, 210 k-points, 9 steps) on 16 vCPUs (AMD EPYC), summing to 3.8 min.", "Our DFT code, r²SCAN+U single point with band energies, 3 runs (10 atoms, 432 k-points, spin-polarised): from 23 s (bands at 74 k-points) to 40 s (bands at 657 k-points) on 16 vCPUs (AMD EPYC), summing to 89 s.", "Together these used 4.4 vCPU-hours."]}}